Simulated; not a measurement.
{"film": "amorphous In–Ga–Zn oxide (In:Ga:Zn = 4:2:3)", "defect": "one added H", "series": "Added H atoms in amorphous In–Ga–Zn oxide (In:Ga:Zn = 4:2:3), from site to site", "method": "Plane-wave PAW DFT in our DFT code, at the one k-point (¼, ¼, ¼) and at the film's own fixed lattice. r²SCAN found the structures, with the middle of a smooth cutoff at 330 eV in the searches and then at 540 eV. HSE06, DD-PBE0 and HISS are single points at those structures, at 510 eV. DD-PBE0 has 1/ε∞ = 0.267 of exact exchange, by the film's calculated ε∞, and HISS is a double range-separated hybrid. An even number of electrons was relaxed without spin, and then tested for a lower magnetic state in r²SCAN, but in the hybrids only at saddles with a narrow gap. \"HSE06, relaxed\" is no single point, but has each structure converged again in HSE06. At each charge DFT relaxed starting structures about the site, and for a full shell that stayed there a learned potential proposed more. The lowest form at the site was taken, which needn't be the lowest in the cell. Where hops were searched, it then settled, step by step, into any lower minimum that it reaches with its electrons kept, either over less than 0.2 eV or, if that minimum is no hop away, by a way no higher than its lowest hop. Values are for the settled form unless they say otherwise. H was searched throughout one sphere, of radius 3.5 Å about an O, so its forms lie at different places. At +1 it's a hydroxyl. At −1 it was searched as H⁻ on metal, and separately as a hydroxyl beside two electrons that metals trap within 4.2 Å of the H, and a level takes the lower of those in each method unless it says otherwise. That second search mostly began by drawing two metals together as the O between them made way. It had no learned potential, hops or settling, so how fast its form arises is unknown, and charge 0 wasn't started from it. A formation energy has the Fermi level at the conduction edge, counts O from ½O₂ and H from ½H₂ at rest, and has Kumagai and Oba's correction for a charge's images. A level (q/q′) is the Fermi level at which those charges tie. Levels are counted from the same method's conduction edge in the perfect cell, with its atoms at rest, so a negative one is in the gap and a positive one in the band. That edge is at Γ, from a 2×2×2 mesh. Electrons that spread over more than a quarter of the atoms are the band's, and give no value. Atoms' shares and charges, lengths and harmonic wavenumbers are r²SCAN's. A free energy adds the ideal gas and three modes for each atom that comes or goes, and no other change in the film's vibrations or edges. To see whether the glass itself had relaxed, each full shell's form was undone, with any missing O put back in the best of up to 25 holes. A form one hop away wasn't, and may include such a gain. It's the end of one of the lowest few hops, and others may end lower. In, Ga and Zn count as bonded to O within 2.65, 2.35 and 2.5 Å, and to H within 2.45, 2.2 and 2.25. A bond to O is broken or made if it passes that by 0.15 Å on both sides. Coordinates are in Å from the O, the vacant site, the H or the middle of two H.", "film's_making": "The film is modelled by 6 cubic, periodic and stoichiometric cells of 168 atoms, with no surface and no hydrogen of their own. A learned potential cooled each from a melt, at 10 K/ps from 1,900 to 700 K, at no pressure. 2 more of this film's cells were dropped for beginning to crystallise. r²SCAN relaxed the cells to zero pressure, though a cube keeps a shear stress of about 1 GPa, and aged them: it put a vacancy (neutral, and +2) or a proton at each O, or a hydride beside each metal atom, relaxed, undid that and relaxed again, and kept any form that was over 0.04 eV lower with no O–O or metal–metal bond. A wider search can still find lower ones. A sputtered or ALD film isn't made so, and its structure may differ.", "known_errors": "At 34 sites r²SCAN's search was repeated with twice the effort and another seed. Of their 60 forms, 49 kept their energy within 0.05 eV. Seven came out lower, by up to 0.4 eV (about 30% of r²SCAN's gap), and four higher, by up to 0.75. Forms in five compositions were relaxed again in cells eight times as large, in r²SCAN at the lower cutoff and with no new search. Some bare vacancies then gave their electrons to the band, and fell by 0.4 to 1.5 eV (30% of r²SCAN's gap or more), so the small cell can hold forms that a film wouldn't. They were all three neutral ones whose filled level lay within 0.3 eV of the conduction edge, three of 13 from there to 0.7, and seven of nine at +1 within 0.6, but none of 13 deeper forms. With electrons kept at the defect, 39 levels moved by 0.05 eV (root mean square; 4% of that gap), and 81 formation energies by 0.06, but 20 others, in which more than five atoms move over 0.5 Å, by 0.18 (15%). At the same structures, 16 r²SCAN levels differed in VASP by 0.04 eV, and 40 formation energies by 0.07 (root mean squares; 3 and 5% of the gap). From each method's conduction edge, 29 levels lay on average 0.57 eV higher in r²SCAN than in the RPA with G₀W₀'s edge, and 0.40 higher in HSE06 (19 and 14% of G₀W₀'s gap). DD-PBE0's and HISS's differed from the RPA's by 2 and 5% of it (root mean squares), though their gaps are 17% wider. Those tests were made before the hydroxyl was searched at −1. With about twice the starts its energy stayed within 0.05 eV at 17 of 24 sites, fell at six, by up to 0.3 eV (about 25% of r²SCAN's gap), and rose at one, by 0.4. A site then also starts from the whole cell's other minima, which lowered about one in eight, by a median of 0.3 eV and up to 1.2. Others may be missed by as much. In cells eight times as large, 20 forms with two electrons trapped beside one H were relaxed again too. Five of the nine whose filled level lay over r²SCAN's conduction edge or within 0.3 eV of it gave them to the band, but none of 11 deeper ones. With their electrons kept, their levels moved by 0.05 eV (root mean square; 3% of r²SCAN's gap). With the hydroxyl, 13 r²SCAN levels differed in VASP by 0.02 eV (2% of the gap), and 11 lay on average 0.57 eV over the RPA's, HSE06's 0.36 over, DD-PBE0's 0.04 under and HISS's 0.06 over (19, 12, 1 and 2% of G₀W₀'s gap). The correction for images puts its whole charge at the H, which by a model of two point charges lowers its level by about 0.02 eV.", "lab_check": "We found no measured thermodynamic level or formation energy of this defect in an amorphous film, so those and their trends with composition are unchecked. r²SCAN and HSE06 make H a shallow donor in crystalline ZnO, In₂O₃ and β-Ga₂O₃, as H or muonium is observed to be, while DD-PBE0 and HISS put its (+1/−1) level 0.3 eV under β-Ga₂O₃'s conduction edge. In dense amorphous InGaZnO₄ each method makes the lowest H⁺ stabler than the lowest H⁻ up to the conduction edge, in all eight cells, and in HSE06 no neutral atom was stable at any of 58 sites, as measured carriers and muons imply. A hydroxyl beside two trapped electrons, which was searched after that check, is stabler than the cell's lowest H⁺ at the edge in one of them in DD-PBE0 and HISS, and in none in r²SCAN or HSE06. With no bar set, H⁻'s filled level there (at the 50 or so sites where it stood out from the valence band) was on average 27% shallower in HSE06 than a measured state that grows with H but may be OH's, and 3 to 6% deeper in HISS and DD-PBE0. Five of hydrogen's harmonic wavenumbers in crystalline ZnO and In₂O₃ were 5.3% from measured ones in r²SCAN (root mean square, with the stretches' anharmonicity taken out), which just misses our bar of 5%. HSE06's gap of amorphous InGaZnO₄ is 21% under measured ones, and DD-PBE0's and HISS's are 8 to 9% over.", "cell": {"atoms": "In32 Ga16 Zn24 O96", "side_Å": 12.91, "film's_density_g/cm³": 6.04}, "site": "cell 5, site 96, an O that was chosen at random, apart from its cell's others", "cell's_gap_eV": {"r²SCAN": 1.12, "HSE06": 2.2, "DD-PBE0": 3.06, "HISS": 3.15, "HSE06, relaxed": 2.27}, "calculated_static_permittivity_in_the_correction": 13.1, "charges": [{"charge": "+1", "starting_structures": "61, of which 17 went to another place or bonding", "hydrogen_is": "a hydroxyl", "hydrogen": [{"nearest_O_Å": 0.989, "next_O_Å": 1.73, "between_those_O_Å": 2.72, "nearest_O's_metals": "Zn at 2.10 Å (4 O), In at 2.16 Å (6 O), In at 2.25 Å (6 O)", "Bader_charge_e": 0.61}], "from_the_chosen_site_Å": 3.58, "film's_change": {"furthest_move": "Zn by 0.82 Å", "move_over_0.5_Å": "1 Zn", "bonds_broken": "1 Zn–O", "bonds_made": "1 Ga–O and 1 Zn–O"}, "atoms_within_3.5_Å_xyz": "H 0.00 0.00 0.00; O 0.89 0.27 -0.33; O -1.61 -0.44 0.47; Zn -0.57 -1.52 1.70; Zn 0.64 2.36 -0.31; Ga -2.10 -0.99 -1.22; O -1.08 0.02 -2.41; O -0.55 2.29 1.21; In 1.00 -0.22 -2.51; In 2.68 -0.58 0.55; Zn -2.27 1.42 0.82; O 1.34 -1.93 1.71; O -0.05 -0.19 3.17; Ga -0.09 1.65 2.81", "H's_wavenumbers_cm⁻¹": [3206, 1083, 991], "formation_energy_eV": {"r²SCAN": -1.15, "HSE06": -0.97, "DD-PBE0": -0.61, "HISS": -0.64, "HSE06, relaxed": -0.93}, "of_which_the_images'_correction_in_r²SCAN_eV": 0.1, "a_lower_form_one_hop_away": {"hop": "the proton moves to another O", "barrier_in_r²SCAN_eV": 1.07, "formation_energy_eV": {"r²SCAN": -1.51, "HSE06": -1.33, "DD-PBE0": -0.97, "HISS": -0.97, "HSE06, relaxed": -1.3}}, "to_add_for_a_free_energy_eV": {"for its H, against 0.05 bar of H₂": {"100 °C": 0.45}}}, {"charge": "0", "searched_without": "any start from the hydroxyl beside trapped electrons, which with one electron may be a form too, and the lowest", "starting_structures": "2, of which 2 gave electrons to the conduction band", "no_form": "r²SCAN found none here, and the hybrids weren't tried."}, {"charge": "−1", "searched_as": "H⁻ on metal", "starting_structures": "45, of which 9 went to another place or bonding and 13 gave electrons to the conduction band", "hydrogen_is": "H on metal", "hydrogen": [{"nearest_O_Å": 2.339, "its_metals": "Ga at 1.60 Å (3 O), Zn at 1.96 Å (4 O)", "Bader_charge_e": -0.41}], "from_the_chosen_site_Å": 3.35, "film's_change": {"furthest_move": "O by 0.54 Å", "move_over_0.5_Å": "1 O", "bonds_broken": "1 Ga–O"}, "atoms_within_3.5_Å_xyz": "H 0.00 0.00 0.00; Ga 1.32 0.07 -0.90; Zn -1.39 1.07 -0.87; O -0.87 -0.32 -2.15; O 2.31 -0.68 0.53; O -0.62 2.56 0.35; O -0.90 0.18 2.51; In 1.19 -0.16 2.42; O 1.65 1.81 -1.43; Zn -0.55 -2.18 -1.96; O -2.90 0.81 0.39; O 1.00 -2.19 2.18; O 2.20 -0.74 -2.31; Zn 1.89 -2.69 0.54; O 1.82 1.87 2.10; In -1.88 1.99 1.97; O 0.38 -3.35 -0.66", "H's_wavenumbers_cm⁻¹": [1712, 1033, 637], "highest_filled_Kohn–Sham_level_with_over_8%_on_H,_where_near_or_over_the_valence_edge_eV": {"r²SCAN": -1.05, "HSE06": -1.97, "DD-PBE0": -2.81, "HISS": -2.79, "HSE06, relaxed": -2.02}, "formation_energy_eV": {"r²SCAN": 1.35, "HSE06": 1.21, "DD-PBE0": 0.83, "HISS": 0.78, "HSE06, relaxed": 1.18}, "of_which_the_images'_correction_in_r²SCAN_eV": 0.12, "a_lower_form_one_hop_away": {"hop": "H moves among the metals", "barrier_in_r²SCAN_eV": 0.63, "formation_energy_eV": {"r²SCAN": 1.12, "HSE06": 1.01, "DD-PBE0": 0.63, "HISS": 0.6, "HSE06, relaxed": 0.98}}, "to_add_for_a_free_energy_eV": {"for its H, against 0.05 bar of H₂": {"100 °C": 0.33, "250 °C": 0.45}}}, {"charge": "−1", "searched_as": "a hydroxyl beside two trapped electrons", "starting_structures": "98, of which 53 gave electrons to the conduction band, 13 went to another place or bonding and 2 trapped their charge elsewhere in the film", "hydrogen_is": "a hydroxyl", "hydrogen": [{"nearest_O_Å": 1.02, "next_O_Å": 1.48, "between_those_O_Å": 2.48, "nearest_O's_metals": "In at 2.14 Å (6 O), In at 2.18 Å (6 O), In at 2.22 Å (6 O)", "Bader_charge_e": 0.64}], "trapped_electrons": {"of_the_highest_filled_level": "In with 4 O has 17% (and gains 0.60 e), Ga with 3 O has 16% (and gains 0.53 e)", "closest_of_those_metals": "In–Ga at 2.57 Å, against 3.24 in the perfect film"}, "from_the_chosen_site_Å": 2.92, "film's_change": {"furthest_move": "O by 1.55 Å", "move_over_0.5_Å": "2 O, 1 Ga, 1 Zn and 1 In", "bonds_broken": "3 In–O, 1 Ga–O and 1 Zn–O", "bonds_made": "1 In–O, 1 Ga–O and 1 Zn–O"}, "atoms_within_3.5_Å_xyz": "H 0.00 0.00 0.00; O -0.42 0.66 0.66; O 0.30 -0.89 -1.15; Zn -1.65 -1.30 -1.09; Zn 0.33 0.42 -2.55; Ga 2.02 -1.53 -0.91; In 1.03 1.76 1.85; In -1.61 2.22 -0.38; In -1.81 -0.10 2.09; O 0.07 2.19 -1.84; O 1.91 -0.16 2.19; O -2.44 0.61 -1.71; O -2.81 -1.23 0.48; O -0.81 -1.91 2.53; O 2.55 2.06 0.29; O -0.17 3.36 0.81", "H's_wavenumbers_cm⁻¹": [2603, 1186, 1100], "trapped_electrons'_Kohn–Sham_level_eV": {"r²SCAN": -0.34, "HSE06": -0.99, "DD-PBE0": -1.78, "HISS": -1.56, "HSE06, relaxed": -1.02}, "formation_energy_eV": {"r²SCAN": 0.62, "HSE06": 0.36, "DD-PBE0": -0.01, "HISS": -0.01, "HSE06, relaxed": 0.33}, "of_which_the_images'_correction_in_r²SCAN_eV": 0.1, "to_add_for_a_free_energy_eV": {"for its H, against 0.05 bar of H₂": {"100 °C": 0.42}}, "relaxed_at_+1,_in_r²SCAN_at_the_lower_cutoff": {"over_the_form_given_at_+1_eV": 0.36, "film's_furthest_atom_from_its_first_place_Å": 0.31}}], "level_(+1/−1)_from_the_conduction_edge_eV": {"r²SCAN": 0.88, "HSE06": 0.66, "DD-PBE0": 0.3, "HISS": 0.31, "HSE06, relaxed": 0.63}, "that_level_with_each_form_at_−1_eV": {"searched as H⁻ on metal": {"r²SCAN": 1.25, "HSE06": 1.09, "DD-PBE0": 0.72, "HISS": 0.71, "HSE06, relaxed": 1.05}, "searched as a hydroxyl beside two trapped electrons": {"r²SCAN": 0.88, "HSE06": 0.66, "DD-PBE0": 0.3, "HISS": 0.31, "HSE06, relaxed": 0.63}}, "that_level_with_the_lower_forms_one_hop_away_eV": {"r²SCAN": 1.06, "HSE06": 0.85, "DD-PBE0": 0.48, "HISS": 0.48, "HSE06, relaxed": 0.81}, "stable_charge_at_the_conduction_edge,_before_any_hop": {"r²SCAN": "+1", "HSE06": "+1", "DD-PBE0": "+1", "HISS": "+1", "HSE06, relaxed": "+1"}, "those_methods_agree_on_it": true, "notes": ["At charge +1, it settled outside the places or the bonding that were searched, and the values are for where it went."], "note_on_the_runs": "A run of rough relaxations has up to four, with the time of all and the steps of the longest.", "run_times": ["rough r²SCAN relaxations of a search, in our DFT code, 34 runs (168 to 169 atoms): 48 to 708 s each on 8 vCPUs (AMD EPYC).", "relaxations with a learned potential, and not DFT, 2 runs (169 atoms): 8 to 9 s each on one shared H100.", "r²SCAN relaxation and single point, in our DFT code, 5 runs (168 to 169 atoms): 174 to 529 s each on 8 vCPUs (AMD EPYC, Intel Xeon).", "single points in HSE06, DD-PBE0, HISS, with the search for lower states, in our DFT code, 3 runs (168 to 169 atoms): 39 to 76 s each on one H200.", "HSE06 relaxation and single point, in our DFT code, 3 runs (168 to 169 atoms): 23 to 29 s each on one H200.", "r²SCAN force constants by finite differences, in our DFT code, 3 runs (169 atoms): 190 to 438 s each on 8 vCPUs (AMD EPYC).", "the molecule H₂ in each method, in our DFT code (2 atoms): 179 s on 8 vCPUs (AMD EPYC).", "rough r²SCAN relaxations of a search, in our DFT code, 27 runs (168 to 169 atoms): 178 to 2,805 s each on 4 vCPUs (AMD EPYC, Intel Xeon).", "single points in HSE06, DD-PBE0, HISS, with the search for lower states, in our DFT code (169 atoms): 67 s on one H100.", "HSE06 relaxation and single point, in our DFT code (169 atoms): 28 s on one H100.", "single points in r²SCAN, HSE06, DD-PBE0, HISS, with the search for lower states, in our DFT code (168 atoms): 124 s on one H200.", "single points in HSE06, with the search for lower states, in our DFT code (168 atoms): 43 s on one H200."]}